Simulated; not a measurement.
{"formula": "Co5Zn2AlB2", "space_group": "P4/mbm", "property": "plasma frequency and Fermi velocity", "method": {"name": "r²SCAN", "program": "The DFT code and BoltzTraP2 26.3.1", "known_error": "In our tests on 28 metals, its plasma frequencies missed the measured ones by 13% in the median and were mostly too high, most of all in the magnets Fe and FeSn, at 1.7 and 2.6 times the measured."}, "notes": ["BoltzTraP2 interpolated the bands from 693 irreducible k-points. The sums over the Fermi surface are at 300 K, without spin–orbit coupling. The plasma frequency is Drude's, unscreened. All electrons are taken to have one mean free path λ, which isn't calculated. Correlations that make electrons heavier are left out.", "The remaining notes are on the crystal's structure and ground state.", "r²SCAN puts the magnetic metals Cr, Fe and Co too low in energy beside many of their compounds, so one that has been made can seem unstable, most of all where that element is among its competing phases."], "structure": {"cell": {"a": 8.643, "c": 2.697}, "sites": [["Co", "2c", 0, 0.5, 0.5], ["Co", "8j", 0.0688, 0.2189, 0.5], ["Zn", "4g", 0.1778, 0.6778, 0], ["Al", "2a", 0, 0, 0], ["B", "4g", 0.376, 0.876, 0]], "relaxed_in": "r²SCAN", "starting_structure": "a calculated one from the Alexandria database"}, "values": {"plasma_frequency_eV": 3.64, "rms_fermi_velocity_1e5_m_per_s": 3.58, "resistivity_times_mean_free_path_1e-16_ohm_m2": 14.2, "lowest_plasma_frequency_eV": 2.72, "highest_plasma_frequency_eV": 5.0, "resistivity_times_mean_free_path_along_best_axis_1e-16_ohm_m2": 7.64, "resistivity_times_mean_free_path_along_worst_axis_1e-16_ohm_m2": 24.9}, "ground_state": {"method": "r²SCAN", "program": "dft", "energy_above_hull_meV_per_atom": 104, "magnetic_order": "none"}, "notes_on_the_results": {"notes": ["The plasma frequency is 2.72 eV in the ab plane and 5.00 along c, with a root mean square of 3.64. On their own k-mesh, these sums have 0.40 states per eV and atom at the Fermi level.", "The resistivity times λ is 24.9 × 10⁻¹⁶ Ω m² in the ab plane and 7.64 along c, with a harmonic mean of 14.2."]}, "run_times": {"this_property": ["r²SCAN single point with band energies, 7 runs (20 atoms, 256 k-points): from 8 s (bands at 54 k-points) to 57 s (bands at 693 k-points) on 16 vCPUs, summing to 3.6 min.", "BoltzTraP2, band interpolation and Boltzmann transport, 4 runs (20 atoms, 15 bands): from 4 s (54 irreducible k-points) to 8 s (693 irreducible k-points) on 4 vCPUs (Intel Xeon), summing to 21 s.", "Together these used 60 vCPU-minutes."]}}